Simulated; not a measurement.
{"formula": "W2MoTe2S4", "space_group": "P-6m2", "property": "electric field gradients and quadrupole couplings", "method": {"name": "r²SCAN+rVV10", "program": "dft", "known_error": "In our tests on 74 crystals, 83 quadrupole couplings of various elements lay typically 10% from the measured ones, and within 25% four times in five, though small ones can be far off."}, "notes": ["The gradients are for atoms at rest. Vzz is the tensor's principal value of largest size. A coupling is the size of eQVzz/h, for the isotope's tabulated quadrupole moment Q (Stone, IAEA, INDC(NDS)-0833, 2021). A site's number counts its element's sites in the structure's order.", "Spin–orbit coupling is left out, which can move the gradients at and beside W and Te. In our tests it moved some heavy elements' by next to nothing, and Bi's in Bi₂Se₃ by over half.", "We haven't compared a gradient at W with measurement, so the known error doesn't cover it."], "caution": "The crystal's structure or ground state is in some doubt; see the notes after the results.", "structure": {"cell": {"a": 3.275, "c": 20.287}, "sites": [["W", "2g", 0, 0, 0.3333], ["Mo", "1c", "1/3", "2/3", 0], ["Te", "2g", 0, 0, 0.0938], ["S", "2h", "1/3", "2/3", 0.2579], ["S", "2h", "1/3", "2/3", 0.4086]], "relaxed_in": "r²SCAN+rVV10", "starting_structure": "a calculated one from the Alexandria database"}, "values": {"sites": {"W": {"Vzz_1e21_V_per_m2": -19.5, "asymmetry": 0.0}, "Mo": {"Vzz_1e21_V_per_m2": -0.75, "asymmetry": 0.0, "isotope": "95Mo", "quadrupole_coupling_size_MHz": 0.401, "highest_NQR_line_MHz": 0.12}, "Te": {"Vzz_1e21_V_per_m2": -19.2, "asymmetry": 0.0}, "S1": {"Vzz_1e21_V_per_m2": -5.49, "asymmetry": 0.0, "Vzz_axis": "along c", "isotope": "33S", "quadrupole_coupling_size_MHz": 9.21, "highest_NQR_line_MHz": 4.6}, "S2": {"Vzz_1e21_V_per_m2": -5.88, "asymmetry": 0.0, "Vzz_axis": "along c", "isotope": "33S", "quadrupole_coupling_size_MHz": 9.86, "highest_NQR_line_MHz": 4.93}}}, "ground_state": {"method": "r²SCAN+rVV10", "program": "dft", "energy_above_hull_meV_per_atom": 87, "magnetic_order": "none"}, "notes_on_the_results": {"notes": ["By Löwdin's projections, S1's p orbital along the axis of Vzz holds 1.56 electrons, and the two across it 1.41 each on average; S2's p orbital along the axis of Vzz holds 1.57 electrons, and the two across it 1.40 each on average. These counts move charge from anions to cations, so they compare only between sites with like neighbours, and to about 0.03 electron. In our tests an imbalance of under 0.2 electron followed the gradient poorly.", "The remaining notes are on the crystal's structure and ground state.", "In r²SCAN+rVV10, a gap as narrow as this crystal's is often half the real one, or less.", "Spin–orbit coupling takes the ground state's density of states at the Fermi level from 0.00 to 0.03 per eV per atom."]}, "run_times": {"this_property": ["r²SCAN+rVV10 single point with electric field gradients, 2 runs (9 atoms): 8 s (1,444 k-points) and 27 s (2,500 k-points) on 16 vCPUs.", "r²SCAN+rVV10 single point (9 atoms, 675 k-points): 25 s on 4 vCPUs (AMD EPYC).", "Together these used 11 vCPU-minutes."]}}